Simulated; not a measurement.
{"material": "amorphous Ta₄₀W₄₀Si₁₀C₁₀", "nominal_atomic_percent": {"C": 10, "Si": 10, "Ta": 40, "W": 40}, "how_its_cells_were_made": "The learned potential PET-MAD-S 1.6 cooled 6 melts of about 100 atoms (starting temperature 4500 K) at 120 K/ps, with its pressure corrected to DFT's, to 45% of their starting temperature, and then to 300 K in a few ps. VASP, in r²SCAN at one k-point, without spin, then relaxed each glass's atoms and volume at 0 K. So fast a quench leaves more disorder than a real glass has, and the composition may really crystallise or unmix.", "cells": 6, "density": {"method": "The volume that VASP's r²SCAN gave after the learned potential's quench.", "known_error": "Against 31 measured amorphous metals it was 3% high on average, and its root-mean-square error in a change was 9%.", "g_per_cm3": 15.7}, "resistivity": {"method": "Calculated by the Kubo–Greenwood formula, in r²SCAN without spin, by our plane-wave PAW DFT code, at 500 eV on a shifted 3×3×3 mesh. The formula's delta function is broadened to a half-width of 0.1 eV at 1/e of its height. The cells' conductivities are averaged over the axes and then over the cells. The structure is VASP's relaxed one, with no thermal motion, so the temperature enters only by the Fermi function. Spin–orbit coupling, localisation beyond the cell, and a real sample's impurities, voids and surfaces are left out.", "known_error": "It narrowly missed our bar on 93 measured amorphous metals with under 40% of Mn, Fe and Co. It was about 10% low on average, and the root-mean-square error of the logarithm was 26% (32% among films), against 53% for one constant. By a split made afterwards, the 71 that are based on transition metals give 21% against 28%, with 83% of clearly different pairs in the right order, where our bar is 85%. All ten that measure over 300 µΩ cm came out at 0.4 to 0.7 of that. Only one of the 93 held nitrogen, and none was a boride or phosphide of an early transition metal.", "numerical_tests": "In tests on other cells, a 4×4×4 mesh moved seven resistivities by −2 to +7%. In PBEsol, 200 atoms moved three glasses' by about 1%, and raised a better conductor's by 19%. Our own sum on VASP's matrix elements agreed within 3% in three cells, in r²SCAN and PBEsol.", "cautions": ["Some of these results are doubtful; see the notes after them."], "at_300_k_microohm_cm": 176.0, "its_standard_error_over_the_cells": 4.0, "by_cell_microohm_cm": {"1": 176.0, "2": 190.0, "3": 184.0, "4": 163.0, "5": 168.0, "6": 181.0}, "at_other_broadenings_microohm_cm": {"0.05 eV": 190.0, "0.2 eV": 170.0, "0.4 eV": 163.0}, "notes_on_the_results": {"cautions": ["In cells 2, 3, 4 and 6, the program found no broadening at which the conductivity is level at 300 K.", "Among the checked alloys that were calculated at 100 to 200 µΩ cm, one constant did as well as this method (22%), so a small difference from another such alloy may not be real."]}}, "thermal_conductivity": {"method": "The electrons' part is from the same Kubo–Greenwood sums, in r²SCAN without spin, by our plane-wave PAW DFT code. The vibrations' part is by the harmonic theory of Allen and Feldman, in r²SCAN without spin, by our plane-wave PAW DFT code. That relaxed the atoms of cells 1 and 2 again, and found the force constants by perturbation theory, at 500 eV and Γ with the levels smeared by 0.2 eV. They were interpolated to 4×4×4 wavevectors, and the theory's delta function was given a standard deviation of 0.48 to 0.49 meV. The structure is frozen at every temperature. Anharmonicity and the long free paths of sound waves are left out.", "known_error": "It failed our check on 17 totals from laboratories, with a root-mean-square error of the logarithm of 44%, against 42% for a guess from one resistivity for all. Without one paper's three Fe–Sn films, whose values are indirect, those are 27 and 39%. By a split made afterwards, the seven non-magnetic ones, all bulk glasses of Zr or Pd, give 9 and 15%, but are too few to judge by. The electrons' part has the resistivity's error. In five non-magnetic glasses the vibrations' part was 0.4 to 0.8 of what the measured total leaves after the Wiedemann–Franz law. Only room temperature was compared.", "total_at_300_k_w_per_m_k": 4.72, "electrons_part_at_300_k_w_per_m_k": 4.2, "their_lorenz_number_v2_per_k2": 2.47e-08, "vibrations_part_at_300_k_w_per_m_k": 0.51, "total_by_temperature_w_per_m_k": {"100 K": 1.81, "150 K": 2.55, "200 K": 3.28, "250 K": 4.0, "300 K": 4.72, "400 K": 6.18, "500 K": 7.65, "600 K": 9.14}, "notes_on_the_results": {"cautions": ["Cell 1: It had an imaginary mode of 11.9 cm⁻¹ at Γ, and was pushed along that and relaxed again."]}}, "thermopower": {"method": "The same Kubo–Greenwood sums, in r²SCAN without spin, by our plane-wave PAW DFT code.", "known_error": "It isn't converged in the mesh or the broadening, and halving or doubling that flipped its sign in about a third of 270 alloys. In three papers' nine glasses, eight of them based on Ca or Ga, its sign was right, and its root-mean-square error was 4 µV/K, against 6 for guessing zero. It didn't follow their changes with composition.", "at_300_k_microvolt_per_k": -1.4, "its_standard_error_over_the_cells": 2.0, "at_other_broadenings_microvolt_per_k": {"0.05 eV": -1.8, "0.2 eV": -0.2}}, "density_of_states": {"method": "Our sums over the same levels, in r²SCAN without spin, by our plane-wave PAW DFT code, each broadened by exp(−x²/s²) with s = 0.15 eV, and counting both spins.", "known_error": "It wasn't checked against measurements. A measured Sommerfeld coefficient is larger than the bare one, by the electrons' coupling to vibrations and spins.", "at_the_fermi_level_per_ev_and_atom": 0.56, "bare_sommerfeld_coefficient_mj_per_k2_and_mole_of_atoms": 1.3, "by_depth_below_the_fermi_level_per_ev_and_atom": {"0.5 eV": 0.66, "1 eV": 0.78, "1.5 eV": 0.88, "2 eV": 0.97, "2.5 eV": 0.98, "3 eV": 0.9, "3.5 eV": 0.81, "4 eV": 0.68, "4.5 eV": 0.55, "5 eV": 0.48, "5.5 eV": 0.44, "6 eV": 0.4, "6.5 eV": 0.38, "7 eV": 0.28, "7.5 eV": 0.08, "8 eV": 0.0}}, "thermodynamics": {"method": "Our harmonic sums over the modes of cells 1 and 2, in r²SCAN without spin, by our plane-wave PAW DFT code, at constant volume and with no part for electrons or spins.", "known_error": "They weren't checked against measurements. They leave out anharmonicity, expansion, the glass transition and the configurational entropy.", "heat_capacity_j_per_g_k": {"100 K": 0.102, "150 K": 0.125, "200 K": 0.138, "250 K": 0.145, "300 K": 0.151, "400 K": 0.157, "500 K": 0.16, "600 K": 0.162}, "vibrational_entropy_at_300_k_j_per_k_and_mole_of_atoms": 33.5, "zero_point_energy_mev_per_atom": 36.8}, "run_times": ["r²SCAN ground state and Kubo–Greenwood sums in our DFT code, 6 runs (100 atoms): 222 to 297 s each on 16 vCPUs (AMD EPYC).", "r²SCAN relaxation, perturbation theory and Allen–Feldman sums in our DFT code, 2 runs (100 atoms): 751 to 1,410 s each on 16 vCPUs (AMD EPYC)."]}